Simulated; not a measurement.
{"formula": "Sr2Ag3Zn4Sn", "space_group": "P-4m2", "property": "Bader charges", "method": {"name": "r²SCAN, with Bader's analysis of the density", "program": "our DFT code", "known_error": "In our tests on over 100 crystals, our DFT code's and VASP's mean charges of an element differed by 0.01 e in the median, and by about 0.3 e at most, in perchlorates, where our DFT code's match a calculation with all the electrons."}, "notes": ["Sites are numbered by element in the order of the structure's list, and are given only where an element's atoms differ by 0.05 e or more.", "A Bader charge is not an oxidation state: in a salt it's usually smaller, and in an alloy it also counts how the atoms share the space.", "Our own script averages the atoms' charges, and gives any maximum of the density on a bond between two like atoms of a non-metal or metalloid to those atoms.", "Electrons between the atoms, as in an electride, count as an atom's unless the density has a maximum there.", "The values leave out spin–orbit coupling."], "structure": {"cell": {"a": 4.46, "c": 11.126}, "sites": [["Sr", "2g", 0, 0.5, 0.2538], ["Ag", "1a", 0, 0, 0], ["Ag", "2g", 0, 0.5, 0.6254], ["Zn", "1c", 0.5, 0.5, 0.5], ["Zn", "1d", 0, 0, 0.5], ["Zn", "2g", 0, 0.5, 0.8579], ["Sn", "1b", 0.5, 0.5, 0]], "relaxed_in": "r²SCAN", "starting_structure": "a calculated one from the Alexandria database"}, "values": {"mean_charges_e": {"Sr": 1.41, "Ag": -0.68, "Zn": -0.1, "Sn": -0.38}, "charges_of_unlike_sites_e": {"Ag1": -0.47, "Ag2": -0.78, "Zn1": -0.01, "Zn2": 0.0, "Zn3": -0.2}, "mean_basin_volumes_Å3": {"Sr": 20.0, "Ag": 25.3, "Zn": 19.3, "Sn": 27.9}}, "ground_state": {"method": "r²SCAN", "program": "our DFT code", "energy_above_hull_meV_per_atom": 80, "magnetic_order": "none"}, "run_times": {"this_property": ["Our DFT code, r²SCAN single point with Bader charges (10 atoms, 384 k-points): 47 s on 4 vCPUs (AMD EPYC)."]}}